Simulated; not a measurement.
{"formula": "Mn5As", "space_group": "C2/m", "property": "Bader charges", "method": {"name": "r²SCAN, with Bader's analysis of the density", "program": "our DFT code", "known_error": "In our tests on over 100 crystals, our DFT code's and VASP's mean charges of an element differed by 0.01 e in the median, and by about 0.3 e at most, in perchlorates, where our DFT code's match a calculation with all the electrons."}, "notes": ["Sites are numbered by element in the order of the structure's list, and are given only where an element's atoms differ by 0.05 e or more.", "A Bader charge is not an oxidation state: in a salt it's usually smaller, and in an alloy it also counts how the atoms share the space.", "Our own script averages the atoms' charges, and gives any maximum of the density on a bond between two like atoms of a non-metal or metalloid to those atoms.", "Electrons between the atoms, as in an electride, count as an atom's unless the density has a maximum there.", "The remaining notes are on the crystal's structure and ground state.", "r²SCAN can give a metal moments that are too large, or that the real one lacks, and can choose the wrong order.", "r²SCAN's large moments on Mn made several metals' volumes over 5% too large in our tests."], "values": {"mean_charges_e": {"Mn": 0.22, "As": -1.1}, "charges_of_unlike_sites_e": {"Mn1": 0.17, "Mn2": 0.2, "Mn3": 0.27}, "mean_basin_volumes_Å3": {"Mn": 13.2, "As": 19.6}}, "structure": {"cell": {"a": 8.767, "b": 3.745, "c": 5.603, "beta": 111.44}, "sites": [["Mn", "2a", 0, 0, 0], ["Mn", "4i", 0.3384, 0, 0.1571], ["Mn", "4i", 0.3285, 0, 0.6606], ["As", "2c", 0, 0, 0.5]], "relaxed_in": "r²SCAN", "starting_structure": "a calculated one from the Alexandria database"}, "ground_state": {"method": "r²SCAN", "program": "our DFT code", "energy_above_hull_meV_per_atom": 81, "magnetic_order": "antiferromagnetic"}, "run_times": {"this_property": ["Our DFT code, r²SCAN single point with Bader charges (12 atoms, 486 k-points, spin-polarised): 81 s on 16 vCPUs (Intel Xeon)."]}}